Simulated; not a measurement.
{"formula": "AgHg2GaSe4", "space_group": "I-42m", "property": "Bader charges", "method": {"name": "r²SCAN+rVV10, with Bader's analysis of the density", "program": "our DFT code", "known_error": "In our tests on over 100 crystals, our DFT code's and VASP's mean charges of an element differed by 0.01 e in the median, and by about 0.3 e at most, in perchlorates, where our DFT code's match a calculation with all the electrons."}, "notes": ["A Bader charge is not an oxidation state: in a salt it's usually smaller, and in an alloy it also counts how the atoms share the space.", "Our own script averages the atoms' charges, and gives any maximum of the density on a bond between two like atoms of a non-metal or metalloid to those atoms.", "Electrons between the atoms, as in an electride, count as an atom's unless the density has a maximum there.", "The values leave out spin–orbit coupling.", "The remaining notes are on the crystal's structure and ground state.", "r²SCAN+rVV10 puts Cu's and Ag's filled d levels too high, so such a compound's gap is typically 0.6 to 1.1 eV too narrow, and can close."], "structure": {"cell": {"a": 6.063, "c": 11.613}, "sites": [["Ag", "2a", 0, 0, 0], ["Hg", "4d", 0, 0.5, 0.25], ["Ga", "2b", 0, 0, 0.5], ["Se", "8i", 0.2346, 0.2346, 0.3849]], "relaxed_in": "r²SCAN+rVV10", "starting_structure": "a calculated one, made by putting other elements into a structure from the Materials Project or the Crystallography Open Database and relaxing it with the learned potential PET-OMat"}, "values": {"mean_charges_e": {"Ag": 0.34, "Hg": 0.43, "Ga": 1.08, "Se": -0.57}, "mean_basin_volumes_Å3": {"Ag": 23.8, "Hg": 26.7, "Ga": 14.8, "Se": 30.4}}, "ground_state": {"method": "r²SCAN+rVV10", "program": "our DFT code", "energy_above_hull_meV_per_atom": 14, "magnetic_order": "none"}, "run_times": {"this_property": ["Our DFT code, r²SCAN+rVV10 single point with Bader charges (8 atoms, 432 k-points): 41 s on 4 vCPUs (AMD EPYC)."]}}